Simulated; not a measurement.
{"formula": "Co3Ni2Ir4", "space_group": "C2/m", "property": "relaxed structure and formation energy", "method": {"name": "r²SCAN", "program": "dft", "known_error": "On magnetic metals in our tests, it missed measured formation enthalpies by 0.08 eV per atom and volumes by 2% on average. Its competing phases and elements may have used any of our builds. Put on one zero, their energies agreed within 0.13 meV per atom in nine of ten, but about one magnetic run in fifty ended in another state."}, "notes": ["A learned potential took the relaxation's first steps, and DFT finished it. No distortion of lower symmetry was looked for, except any that an order of spins or orbitals brings, so the crystal may be unstable against one.", "The values with spin–orbit coupling rest on a further run, with no atom moved and the spins started along c. All the others leave it out.", "The hull is built from a list of measured and predicted phases of these elements, in the same method. Most of those were relaxed by a learned potential and then loosely by DFT, which in a few left the potential's cell as it was.", "In our tests the cohesive energies of 22 transition metals missed by 0.4 eV per atom on average, and a compound carries its elements' errors in proportion.", "The states at the Fermi level are averaged over about 0.1 eV.", "A label such as Co1 counts that element's sites, in the structure's order.", "The formation energy is relative to ferromagnetic fcc Co (lower in r²SCAN than its usual form), ferromagnetic fcc Ni and fcc Ir.", "Our list of phases has no other structure of this formula, so none was compared.", "r²SCAN puts the magnetic metals Cr, Fe and Co too low in energy beside many of their compounds, so one that has been made can seem unstable, most of all where that element is among its competing phases. In our tests, the formation energies of CoSb, Co₂P, Zr₂Co, HfCo₂, FeGe, FeSi and Cr₃Si lay about 0.1 to 0.2 eV per atom above measured ones, but those of Pt's alloys with Cr or Fe (CrPt₃, FePt, FePt₃ and Fe₃Pt) lay about as far below.", "r²SCAN can give a metal moments that are too large, or that the real one lacks, and can choose the wrong order."], "values": {"formation_energy_eV_per_atom": 0.052, "energy_above_hull_meV_per_atom": 66, "cohesive_energy_eV_per_atom": 5.72, "band_gap_eV": 0.0, "states_at_fermi_level_per_eV_per_atom": 0.95, "unenhanced_sommerfeld_coefficient_mJ_per_K2_per_mol_of_atoms": 2.23, "density_g_per_cm3": 15.62, "volume_Å3_per_atom": 12.56, "magnetic_order": "ferromagnetic", "kind_of_order_is_decided_in_this_method": true, "net_moment_μB_per_formula_unit": 9.23, "formation_energy_with_spin_orbit_eV_per_atom": 0.044, "band_gap_with_spin_orbit_eV": 0.0, "states_at_fermi_level_with_spin_orbit_per_eV_per_atom": 0.96, "dimensions_of_bonding": 3, "is_polar": false, "nearest_neighbours_Å": {"Co–Ni": 2.52, "Ni–Ir": 2.55, "Co–Ir": 2.57}, "neighbours": {"Co1": "6 Ir (2 at 2.57 and 4 at 2.58 Å), 4 Ni at 2.65 Å and 2 Co at 2.65 Å [cuboctahedron]", "Co2": "3 Ni (2 at 2.52 and 1 at 2.58 Å), 7 Ir at 2.58 to 2.68 Å and 2 Co at 2.65 Å [anticuboctahedron]", "Ni": "5 Co (2 at 2.52, 1 at 2.58 and 2 at 2.65 Å), 3 Ir (1 at 2.55 and 2 at 2.57 Å) and 4 Ni (2 at 2.56 and 2 at 2.65 Å) [cuboctahedron]", "Ir1": "4 Co (1 at 2.57, 2 at 2.58 and 1 at 2.68 Å), 2 Ni at 2.57 Å and 6 Ir (4 at 2.65 and 2 at 2.67 Å) [anticuboctahedron]", "Ir2": "1 Ni at 2.55 Å, 6 Co (2 at 2.58, 2 at 2.60 and 2 at 2.63 Å) and 5 Ir (1 at 2.61, 2 at 2.65 and 2 at 2.67 Å) [anticuboctahedron]"}, "lowest_mixture_of_other_formulas": [{"formula": "Co3Ni", "space_group": "P6_3/mmc", "share_of_atoms": 0.444, "formation_energy_eV_per_atom": -0.021, "structure_is_from": "the Materials Project"}, {"formula": "Ir", "share_of_atoms": 0.333}, {"formula": "NiIr", "space_group": "I4_1/amd", "share_of_atoms": 0.222, "formation_energy_eV_per_atom": -0.021, "structure_is_from": "Alexandria"}], "energy_above_that_mixture_meV_per_atom": 66}, "structure": {"cell": {"a": 13.537, "b": 2.653, "c": 6.97, "beta": 115.47}, "sites": [["Co", "2a", 0, 0, 0], ["Co", "4i", 0.1482, 0, 0.671], ["Ni", "4i", 0.3323, 0, 0.0065], ["Ir", "4i", 0.1875, 0, 0.3247], ["Ir", "4i", 0.4825, 0, 0.6698]], "relaxed_in": "r²SCAN", "before_relaxation": {"source": "a calculated one from the Alexandria database", "space_group": "C2/m", "cell": {"a": 13.593, "b": 2.677, "c": 6.992, "beta": 115.33}, "sites": [["Co", "2a", 0, 0, 0], ["Co", "4i", 0.1483, 0, 0.6701], ["Ni", "4i", 0.3328, 0, 0.0053], ["Ir", "4i", 0.1871, 0, 0.326], ["Ir", "4i", 0.4828, 0, 0.6703]]}}, "run_times": {"relaxation_and_ground_state": ["The learned potential PET-OMat, first guess at the structure, which DFT may not use (9 atoms): 12 s on 4 vCPUs (AMD EPYC).", "r²SCAN single point, 2 runs (9 atoms): 10 s (80 k-points, spin-polarised) and 19 s (450 k-points, light settings) on 4 vCPUs.", "r²SCAN single point, 27 runs (spin-polarised): from 7 s (9 atoms, 480 k-points, light settings) to 60 s (18 atoms, 240 k-points, light settings) on 16 vCPUs, summing to 11 min.", "r²SCAN relaxation, 4 runs (spin-polarised): from 19 s (18 atoms, 192 k-points, 5 steps) to 50 s (18 atoms, 175 k-points, 6 steps) on 16 vCPUs, summing to 2.5 min.", "r²SCAN single point, 2 runs (18 atoms, 240 k-points, spin-polarised, light settings): 50 s to 2.1 min each on 16 vCPUs.", "r²SCAN single point with band energies, 2 runs (9 atoms, 800 k-points, bands at 297 k-points, spin-polarised): 46 to 57 s each on 16 vCPUs (Intel Xeon).", "r²SCAN single point with density of states (9 atoms, 225 k-points, 1,800-point k-mesh for the density of states, spin-polarised): 12 s on 16 vCPUs (AMD EPYC).", "r²SCAN+SOC single point with density of states (9 atoms, 225 k-points, 1,800-point k-mesh for the density of states): 2.0 min on 16 vCPUs (Intel Xeon).", "Together these used 5.5 vCPU-hours."]}}